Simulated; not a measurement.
{"material": "amorphous Si₇₄Y₂₆ oxynitride with 58% N", "nominal_atomic_percent": {"N": 34.32, "O": 24.85, "Si": 30.21, "Y": 10.61}, "how_its_cells_were_made": "The learned potential PET-MAD-S 1.6 cooled 6 melts of about 101 atoms (starting temperature 3700 to 4300 K) at 81 to 94 K/ps, with its pressure corrected to DFT's, to 45% of their starting temperature, and then to 300 K in a few ps. VASP, in r²SCAN+rVV10 without spin, then relaxed each glass's atoms and volume at 0 K. Springs kept the hot anions from pairing. So fast a quench leaves more disorder than a real glass has, and the composition may really crystallise or unmix.", "cells": 6, "density": {"method": "The volume that VASP's r²SCAN+rVV10 gave after the learned potential's quench.", "known_error": "It was 4% from the measured density (root mean square) in 45 oxide glasses and dense films.", "g_per_cm3": 3.53}, "thermal_conductivity": {"method": "Calculated by the harmonic theory of Allen and Feldman, in r²SCAN+rVV10 without spin, by our plane-wave PAW DFT code. That relaxed each cell's atoms again at its volume, to 0.003 eV/Å, and found its force constants by perturbation theory, at 500 eV and Γ. They were interpolated to 4×4×4 wavevectors, with the long-ranged forces of the Born charges. A mode's diffusivity sums its couplings to the others by the heat flux, and we gave that sum's delta function a Gaussian's standard deviation of 1.5 to 1.6 meV, which is four spacings of the lower half of the modes. The modes have Bose–Einstein statistics, and the structure is frozen at every temperature. Anharmonicity, the long free paths of sound waves, any electrons' heat and a film's interfaces are left out.", "known_error": "It usually reads low, and it failed its check on films. For about 55 bulk oxide glasses at room temperature, it gave a median 0.8 of the measured value, and 0.65 to 1.1 for eight in ten. About a quarter of those were measured as diffusivities, which we multiplied by our own heat capacities. For 19 oxide and nitride films the median was 0.8 too, but that range was 0.5 to 1.6, and it predicted the changes between one laboratory's films no better than assuming none. In–Zn and In–Ga–Zn oxides read 0.45 to 0.75, and no oxide of Hf or Zr could be checked. Other temperatures are nearly unchecked, and the cold values can be much lower still, as Si₃N₄'s was at 100 K.", "numerical_tests": "In tests on three to fourteen oxide cells each, other k-points, a higher cutoff or HSE06 moved the value at 300 K by under 2%. Twice the atoms moved Al₂O₃'s by 2%, and SiO₂'s by −1 ± 8%. VASP's force constants, with our own sum, agreed within 3% in two cells.", "at_300_k_w_per_m_k": 0.896, "its_standard_error_over_the_cells": 0.01, "by_cell_at_300_k_w_per_m_k": {"1": 0.893, "2": 0.834, "3": 0.875, "4": 0.926, "5": 0.92, "6": 0.927}, "thermal_diffusivity_at_300_k_mm2_per_s": 0.44, "by_temperature_w_per_m_k": {"100 K": 0.39, "150 K": 0.575, "200 K": 0.714, "250 K": 0.817, "300 K": 0.896, "400 K": 1.0, "500 K": 1.07, "600 K": 1.11}}, "minimum_thermal_conductivity": {"method": "Cahill and Pohl's formula, for comparison, with the speeds of sound from Voigt's averages of VASP's r²SCAN+rVV10 elastic constants. For those a learned potential proposed how the ions follow a strain.", "known_error": "For about 75 oxides and nitrides, the value at 300 K was a median 1.0 times the measured one, and 0.7 to 1.6 for eight in ten. Such cells' Young's moduli average about a fifth under the measured ones, so the speeds are probably a tenth low.", "longitudinal_and_transverse_speeds_km_per_s": [7.15, 4.03], "at_300_k_w_per_m_k": 1.3, "at_high_temperature_w_per_m_k": 1.6}, "thermodynamics": {"method": "Our harmonic sums over the same r²SCAN+rVV10 modes of our DFT code, at constant volume.", "known_error": "They weren't checked against measurements. They leave out anharmonicity, expansion, the glass transition and the configurational entropy.", "heat_capacity_j_per_g_k": {"100 K": 0.191, "150 K": 0.311, "200 K": 0.416, "250 K": 0.504, "300 K": 0.577, "400 K": 0.684, "500 K": 0.753, "600 K": 0.799}, "vibrational_entropy_at_300_k_j_per_k_and_mole_of_atoms": 13.8, "zero_point_energy_mev_per_atom": 97.3}, "vibrations": {"method": "Our sums over the same harmonic r²SCAN+rVV10 modes and Allen–Feldman diffusivities of our DFT code, with the cells pooled. A participation ratio is 1 where all atoms share a mode's energy equally.", "known_error": "They weren't checked against measurements. In four cells of various glasses, VASP's wavenumbers agreed within about 5 cm⁻¹ (root mean square). So small a cell describes the lowest band poorly, and overstates a localised mode's participation ratio.", "columns": ["per cent of the modes", "their mean diffusivity in mm²/s", "per cent of the conductivity at 300 K", "their mean participation ratio at Γ", "per cent of the infrared intensity at Γ, by the Born charges of every cell"], "by_wavenumber_per_cm": {"0 to 100": [4.3, 0.861, 13.4, 0.15, 0.5], "100 to 200": [12.4, 0.56, 24.4, 0.27, 2.6], "200 to 300": [12.6, 0.488, 20.1, 0.44, 3.0], "300 to 400": [12.7, 0.431, 16.0, 0.45, 5.0], "400 to 500": [12.1, 0.392, 12.0, 0.44, 8.9], "500 to 600": [8.6, 0.312, 5.8, 0.36, 7.1], "600 to 700": [7.0, 0.216, 2.6, 0.29, 6.5], "700 to 800": [7.6, 0.193, 2.0, 0.24, 15.0], "800 to 900": [7.1, 0.198, 1.5, 0.19, 18.3], "900 to 1000": [7.0, 0.216, 1.2, 0.18, 16.9], "1000 to 1100": [5.3, 0.225, 0.8, 0.14, 10.0], "1100 to 1200": [2.7, 0.162, 0.2, 0.06, 5.0], "1200 to 1300": [0.7, 0.057, 0.0, 0.02, 1.2]}}, "dielectric_response": {"method": "Perturbation theory in r²SCAN+rVV10 by our DFT code, on a shifted 2×2×2 mesh, with the ions' part from the harmonic modes at Γ. One soft mode can dominate that part in a cell, so these are medians over every cell.", "known_error": "These weren't themselves checked against measurements. In 356 oxide cells both constants were a median 2% above those of a method in VASP, whose static constant erred by about 25% against measured oxides. That one was 1.6 to 1.8 times too high for five of nine films with much La or Zr, and only 0.4 to 0.6 of the four highest measured constants, those of Nb₂O₅, SrTa₂O₆, LaLuO₃ and a bismuth borate.", "electronic_dielectric_constant": 3.73, "static_dielectric_constant": 10.5, "mean_born_charges_e": {"N": -2.43, "O": -2.09, "Si": 3.19, "Y": 3.67}}, "run_times": ["r²SCAN+rVV10 relaxation, perturbation theory with a field and Allen–Feldman sums in our DFT code, 6 runs (98 to 103 atoms): 361 to 444 s each on 16 vCPUs (AMD EPYC)."]}